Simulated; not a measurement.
{"formula": "Zr2V17", "space_group": "R-3m", "property": "plasma frequency and Fermi velocity", "method": {"name": "r²SCAN", "program": "The DFT code and BoltzTraP2 26.3.1", "known_error": "In our tests on 28 metals, its plasma frequencies missed the measured ones by 13% in the median and were mostly too high, most of all in the magnets Fe and FeSn, at 1.7 and 2.6 times the measured."}, "notes": ["BoltzTraP2 interpolated the bands from 1782 irreducible k-points. The sums over the Fermi surface are at 300 K, without spin–orbit coupling. The plasma frequency is Drude's, unscreened. All electrons are taken to have one mean free path λ, which isn't calculated. Correlations that make electrons heavier are left out.", "These are the figures of the magnetic order that is given, and can change much with that order.", "The remaining notes are on the crystal's structure and ground state.", "r²SCAN can give a metal moments that are too large, or that the real one lacks, and can choose the wrong order."], "values": {"plasma_frequency_eV": 2.37, "rms_fermi_velocity_1e5_m_per_s": 1.9, "resistivity_times_mean_free_path_1e-16_ohm_m2": 18.3, "lowest_plasma_frequency_eV": 2.28, "highest_plasma_frequency_eV": 2.54, "resistivity_times_mean_free_path_along_best_axis_1e-16_ohm_m2": 16.8, "resistivity_times_mean_free_path_along_worst_axis_1e-16_ohm_m2": 19.2, "spin_polarisation_of_current_percent": -1}, "structure": {"cell": {"a": 8.856, "c": 12.438}, "sites": [["Zr", "6c", 0, 0, 0.3346], ["V", "6c", 0, 0, 0.0947], ["V", "9d", 0.5, 0, 0.5], ["V", "18f", 0.3051, 0, 0], ["V", "18h", 0.1625, 0.8375, 0.4815]], "relaxed_in": "r²SCAN", "starting_structure": "a calculated one from the Alexandria database"}, "ground_state": {"method": "r²SCAN", "program": "dft", "energy_above_hull_meV_per_atom": 111, "magnetic_order": "ferrimagnetic"}, "notes_on_the_results": {"notes": ["The plasma frequency is 2.28 eV in the ab plane and 2.54 along c, with a root mean square of 2.37.", "The resistivity times λ is 19.2 × 10⁻¹⁶ Ω m² in the ab plane and 16.8 along c, with a harmonic mean of 18.3.", "The mean plasma frequency is 1.67 eV for the majority spin and 1.69 eV for the minority spin, which add in squares. In these sums the two spins have 0.45 and 0.43 states per eV and atom, with root-mean-square velocities of 1.87 and 1.94 × 10⁵ m/s. With one relaxation time, the current's spin polarisation is 1%, in favour of the minority spin."]}, "run_times": {"this_property": ["r²SCAN single point with band energies, 14 runs (19 atoms, 400 k-points, spin-polarised): from 59 s (bands at 98 k-points) to 3.0 min (bands at 320 k-points) on 16 vCPUs (Intel Xeon), summing to 31 min.", "BoltzTraP2, band interpolation and Boltzmann transport, 5 runs (19 atoms): from 8 s (28 bands, 98 irreducible k-points) to 37 s (28 bands, 1,782 irreducible k-points) on 4 vCPUs (AMD EPYC), summing to 79 s.", "Together these used 8.3 vCPU-hours."]}}